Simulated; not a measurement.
{"formula": "Sr6TeSe3S2", "space_group": "C2/m", "property": "large polarons", "method": {"name": "r²SCAN+rVV10, by Fröhlich's model and Feynman's solution of it, from the band masses, the Born charges and the vibrations at Γ, with the response to a field in r²SCAN", "program": "dft", "known_error": "In our tests on six simple semiconductors and halides, the electrons' coupling lay within 20% of the value that follows from measurements in five (listed by Devreese, arXiv:cond-mat/0004497) and was half of it in CuCl (whose measured phonon we took from memory), and holes, edges of d or f bands and compounds of Pb, Bi or Po weren't tested."}, "notes": ["Spin–orbit coupling is left out. Where an edge is made of the levels of Te or Se, other than s levels, it can change that carrier's mass severalfold, and the other values change with the mass.", "Masses are in electron masses, at the polar phonons' energy from each band edge, and α is the Fröhlich coupling. The model leaves out short-range forces, which can trap a carrier whatever its α.", "Here k is in the reciprocal vectors of the cell that is given.", "The remaining notes are on the crystal's structure and ground state.", "The gap in r²SCAN+rVV10 is typically 20 to 30% too narrow, by our tests.", "With spin–orbit coupling a gap in r²SCAN+rVV10 is usually too narrow, so it needn't be nearer the real one than the gap without."], "caution": "Some of these results are doubtful; see the notes after them.", "values": {"electron_frohlich_coupling": null, "electron_polaron_binding_meV": null, "electron_polaron_mass_m_e": null, "hole_frohlich_coupling": 2.1, "hole_polaron_binding_meV": 59, "hole_polaron_mass_m_e": 0.87, "mean_longitudinal_polar_phonon_meV": 27}, "structure": {"cell": {"a": 19.232, "b": 4.412, "c": 8.846, "beta": 103.22}, "sites": [["Sr", "4i", 0.1696, 0, 0.5786], ["Sr", "4i", 0.1718, 0, 0.0929], ["Sr", "4i", 0.4969, 0, 0.736], ["Te", "2a", 0, 0, 0], ["Se", "2c", 0, 0, 0.5], ["Se", "4i", 0.3346, 0, 0.1693], ["S", "4i", 0.3317, 0, 0.663]], "relaxed_in": "r²SCAN+rVV10", "starting_structure": "a calculated one from the Alexandria database"}, "ground_state": {"method": "r²SCAN+rVV10", "program": "dft", "energy_above_hull_meV_per_atom": 30, "magnetic_order": "none"}, "notes_on_the_results": {"notes": ["ε∞ is 4.72 and ε₀ is 10.8, and 1/ε∞ − 1/ε₀, as a mean over directions, is 0.119. The longitudinal polar modes that screen most lie between 18 and 30 meV.", "Electrons, at the zone-boundary point k = (1, 0, 0): the conductivity mass is 0.38, and α uses ⟨√m⟩² = 0.42. Summed over the polar modes, α is 1.74, and with a mean phonon of 27 meV the length √(ħ/2mω) is 18.2 Å. The polaron is bound by 48.4 meV, and its mass is 0.56. With the band's anisotropy, the coupling is taken to add to the polaron's mass as α = 1.97 would in a round band. By direction and band, the masses run from about 0.28 to 1.2 or more, so one mass stands for them only roughly. None of these numbers for the electrons counts as a value, since in r²SCAN+rVV10 another valley at the zone-boundary point k = (0.5, 0.5, 0), or a flat stretch of the band, lies within 0.05 eV of their edge, and the model leaves that out.", "Holes, at Γ: the conductivity mass is 0.50, and α uses ⟨√m⟩² = 0.61. Summed over the polar modes, α is 2.10, and with a mean phonon of 27 meV the length √(ħ/2mω) is 15.1 Å. The polaron is bound by 58.6 meV, and its mass is 0.87. With the band's anisotropy, the coupling is taken to add to the polaron's mass as α = 2.68 would in a round band. By direction and band, the masses run from about 0.23 to 1.7 or more, so one mass stands for them only roughly."]}, "run_times": {"this_property": ["r²SCAN+rVV10 finite-difference Γ-point phonons with their ground state (12 atoms, 36 k-points): 2.1 min on 16 vCPUs (Intel Xeon).", "r²SCAN DFPT permittivity and Born charges with their ground state (12 atoms, 36 k-points, further k-points of its own for the field's response): 50 s on 16 vCPUs (AMD EPYC).", "r²SCAN+rVV10 single point with band energies, 2 runs (12 atoms, 24 k-points, bands at 105 k-points): 8 to 15 s each on 16 vCPUs (AMD EPYC).", "r²SCAN+rVV10 single point with band energies, 2 runs (12 atoms, 24 k-points, bands at 22 k-points): 16 to 21 s each on 4 vCPUs (Intel Xeon).", "Together these used 55 vCPU-minutes."]}}